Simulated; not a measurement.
{"film": "Ir", "face": "Ir(100)", "precursor": "Ir(C2H4)2(acac)", "co_reactants": ["N2H4"], "abbreviations": {"Hacac": "acetylacetone (enol), C5H8O2", "acac": "acetylacetonate, C5H7O2"}, "about": "A calculated cycle of thermal atomic layer deposition (ALD), in growth on one face of the film itself, so it says nothing of nucleation on another material. Its values are calculated, and use a measurement only where they say so. The precursor and the process may never have been tried, and volatility wasn't calculated. * marks an adsorbed species, (g) a gas and (s) a solid. Formulas show which atoms are joined, and no multiple bonds.", "caveat": "In rev-vdW-DF2's tests of this slab with Cl, CO and an adatom, a finer k-mesh than the energies' moved an energy of adsorption by up to 0.009 eV (0.5%), a wider cell (where the site was the same) by 0.02 eV (0.9%), and more held layers by 0.06 eV (3.3%), where the percentages are of those energies' mean size. This face is as it was cut. A real clean Ir(100) takes on a denser, nearly hexagonal top layer, which many adsorbates undo, and which wasn't calculated.", "series": ["Thermal ALD on Ir(100) with N2H4, in which the metal's precursor changes", "Thermal ALD on Ir(100) from Ir(C2H4)2(acac), in which the co-reactant changes", "Thermal ALD from Ir(C2H4)2(acac) and N2H4, in which the film or its face changes"], "conditions": "Ir(C2H4)2(acac) at 10 Pa for 2 s, then N2H4 at 100 Pa for 10 s, each followed by 5 s in vacuum.", "method": {"slab": "The slab was cut from the crystal at rev-vdW-DF2's lattice (a = 3.859 Å), and is 7.7 Å thick, with its lowest 60% of atoms held. In rev-vdW-DF2 its surface energy is 22% above that of the lowest face that was tried, (111).", "dft": "Plane-wave PAW DFT in our DFT code. Each adsorbed fragment and each step was calculated alone on a slab about 11 to 14 Å wide. Learned potentials proposed poses and paths, and rev-vdW-DF2 gave the structures and the adsorbates' harmonic vibrations. r²SCAN+rVV10, optB88-vdW and RPBE are single points on those. optB88-vdW is close kin to rev-vdW-DF2, so their agreement shows little. RPBE has no dispersion, and can leave a molecule unbound on those structures, which acts as a false barrier to its landing, so its kinetics means little for bulky precursors.", "network": "The steps were listed by rule: the loss of each ligand, the scissions of small fragments, chosen transfers of H and of ligands, and the ways to volatile products. A step outside that list may be faster. A metal complex or silane that any of our cycles doses is taken only in the pose in which it lands, even where a step makes it on the face. Some have a form that is lower by 0.2 to about 2 eV, so such a step can be far too slow. A larger ligand breaks down only by the one or two routes that a rough search with the learned potential PET-MAD found easiest, and takes H in one order. That choice matters: for one Ru precursor, adding other cycles' carbon fragments cut the growth 7 to 600 times, and the precursor's own deposition thousands of times.", "rates": "Harmonic transition-state theory, on the adsorbates' own modes less a saddle's lowest, with those under 50 cm⁻¹ raised to that, and ideal gases with their full entropy. There's no tunnelling, and equivalent paths count once. Diffusion and a molecule's landing in its adsorbed state are assumed to have no barrier. An atom joins or leaves a solid, with no barrier, as a bare adatom. On a flat face a lone one usually lies well above the solid, so the last ligand may leave more easily at a real step or island. A metal atom can also do so with one of the face's O, as at a kink, and in a further run with one halogen. Either can give etching, which may or may not be real. Where DFT's layers of a compound film's own elements, or of Al or Zn, gather into islands, atoms also pass straight between those and the solids, which can speed etching as well as growth, though a step's values are a lone adatom's. Other atoms first have to leave theirs.", "simulation": "Our own mean-field rate equations, with 15 sites a nm² and nothing fitted to measurements, ran from the clean face for up to 100 cycles. Residues can go on building up for thousands, so even a growth that isn't marked as still changing may later fall, or stop. By-products never return, one with a metal, Si or B but no C or H leaves no faster than its vapour pressure in that functional allows (where it isn't also a reactant, and the calculated solids and 100 Pa of O2 can make it up; RPBE's is often many powers of ten above the others', and can give false etching), and the face keeps its structure. In a cycle, residues stay on top and block the face, and a solid that their chemical potentials favour is only noted. The precursor was also run by itself, on the steps that all its cycles on this face share, and once more with its metal's carbides, nitrides, oxides and phosphides free to grow and one atomic layer of the film within reach. Any carbon of its own can also become graphite, with no barrier, in a third such run, and in no other. In those three its own O, and its N except on a nitride, are crowded as its other fragments are. No other solid has a surface of its own, so the model can miss the growth of an oxide that ends a real window. The cycles ended sooner only where they repeated exactly, or were very slow to integrate. Any others are marked as still changing if their deposit varied by over 5% plus 0.005 atoms a nm² in the last 30, unless they swing. A swing's mean can depend on the time steps. Bare foreign adatoms that are under 1e-20 a site name no solid, unless the face also holds islands of them, or bare carbon chains.", "crowding": "A fragment's binding weakens as in DFT's layers of it, or of one with the same two or more atoms other than H, and steeply beyond the densest, which a small cell can make too sharp for a large ligand. Any other, and NH3, is raised by the layer's spreading pressure times its van der Waals footprint, and if it's volatile by at most its binding. Any attraction in DFT's layers is left out, unless single atoms gather into islands. A gas with a calculated vapour pressure counts as volatile above 1e-4 Pa, a sharp switch that can itself start or stop the growth. Only this cycle's own layers lend their curves, so another cycle on this face may crowd the same fragment differently. A molecule that may lie on top of the layer takes almost no room, so one that evaporates slowly can pile up past a layer. A metal complex's saddle is raised as its reactants are, and any other by the mean of its two sides. There are no hydrogen bonds between unlike species, so NH3 and H2O are hindered too much. In 5678 of our rev-vdW-DF2 calculations of a fragment or a saddle in a layer of another, made after this rule was chosen, the mean rise was 0.52 eV, and 0.80 eV by this rule, whose mean error was 0.50 eV (77% of the rises' mean size). 40% of those layers were of O, CO, Cl or F, and 75% on pure metals. A full layer can jam, since a step's products need their whole size in it, which can give a false lack of growth. Growth can be very sensitive to those sizes: making one residue 7% smaller cut one cycle's a hundredfold, and giving fragments that differ only in H their own sizes, in place of one, moved some onsets by over 200 K, in several functionals alike. The model also assumes that H crowds only H, that bare metal atoms crowd only each other, that a co-reactant's own O, N, halogen, Si, B, Al or Zn species crowd only each other (but for O beside a halide or oxide precursor), and that all the rest crowd each other. In DFT's layers those groups do crowd each other. The assumption stands in for a real layer's defects and for reactions on top of it, so the groups' amounts can add up to more than a real face holds. One further run has a single group. Where a layer was calculated in two cells, and its lone fragment binds more strongly in the wider one than in the narrower, that gain is left out, as is any smaller repulsion."}, "checks_against_measurements": ["This model missed our pass mark against published processes (70% of each outcome right, and temperatures within 50 K, better than guessing their median and 75% in order). So did an earlier version, whose cases guided its changes. It ran at its own doses, on flat faces, and is fitted to no case, but wasn't built blind to any. Growth counted, self-limited or not, at any temperature that the paper tried, unless one foreign solid stayed favoured. The figures are rev-vdW-DF2's. Its new cases are too few for a pass. Of 6 processes that grew the metal, it grew it in 3, but all of those are just old cases with one more dose. In 6 that grew an oxide or a nitride, it grew no metal, but nothing else either. For 7 precursors, its temperatures of decomposition were a mean 219 K from the published ones (42% of the absolute temperature; +162 K with its sign), or 120 K (23%; +40 K) if their carbon can become graphite, against 85 K for guessing their median. Many of the published ones are only upper bounds, and one is disputed. On the old cases, which are no test of the changes, it grew the metal in 19 of the 24 that did (RPBE in 4, and rev-vdW-DF2 in 2 if every adsorbate crowds every other), and wrongly in 3 of the 11 that didn't. It was off by 78 K (16%; +58 K) in 18 lowest reported temperatures of growth, against 47 K for guessing, and by 267 K (50%; +255 K) in 8 of decomposition, or 126 K (24%; +37 K) with graphite, against 86 K. Temperatures outside 50 to 650 °C count as those ends, and without graphite 9 of the 15 precursors didn't decompose below 650 °C. Most of the processes that grew the metal burn the ligands of Ru, Rh or Ir, and none confirms the model's growth from a chloride, or of a silicide or an aluminide.", "The model also missed our pass mark on published processes for Co, Cu, Ni, Pt, W and four nitrides, with no silicide or aluminide among them. They were listed beforehand, but the model was then changed after runs on closely related cycles, and a few weren't calculated. In rev-vdW-DF2 it grew the metal in 13 of 15 that did (7 if every adsorbate crowds every other, and 4 in RPBE), though two of those were only a Cu precursor's own decomposition. The count stayed at 13 until more of nitrogen's steps were added, which made it 14, but that came after these results had been seen, so the gain is no test. It grew the metal in just 2 of 12 more that had been set aside as poorer tests. It grew a conducting nitride in 2 of 10 that did, and only from 450 °C. Of 28 that gave an oxide, another nitride or nothing, it wrongly grew the conductor in 11 (4 with that crowding), and nothing in 14. With O₂ or O₃ as the only co-reactant, all 12 processes of Co, Cu, Ni and W really gave oxides, but it gave the metal in 7. It was off by a mean 122 K (23% of the absolute temperature; +89 K with its sign) in 11 lowest reported temperatures of growth, most of all on the nitrides, against 79 K for guessing their median. In 11 temperatures of decomposition, many only bounds and none on Cu or Ni, it was off by 264 K (51%; +264 K), or 135 K (26%; +84 K) with graphite, against 66 K. Those figures count as 650 °C the 2 that didn't grow below that, and the 7 that didn't decompose (1 with graphite).", "Against the tabulated enthalpies of 26 whole reactions of 12 precursors (halides, carbonyls and RuO₄), for each molecule of precursor, the mean absolute error was 1.57 eV (47% of the mean size) in rev-vdW-DF2, 1.59 (47%) in r²SCAN+rVV10, 1.94 (57%) in optB88-vdW and 1.76 (52%) in RPBE. Every one was too far uphill in every method, so the methods' spread doesn't show this error. VASP repeated three of them in all but RPBE, and was a further 0.05 to 0.36 eV uphill (2% to 13% of the error). In rev-vdW-DF2, 93 differences between them of over 0.3 eV (5.1 on average) were 15% off, and 95% had the right sign. So rev-vdW-DF2 missed our pass mark (0.5 eV and 15%). For 3 that burn two precursors' ligands, the mean absolute error was 5.53 eV (8.9% of the mean size) in rev-vdW-DF2, 4.46 (7.1%) in r²SCAN+rVV10, 5.67 (9.1%) in optB88-vdW and 4.88 (7.8%) in RPBE. So rev-vdW-DF2 missed our pass mark (the same).", "Against 15 barriers of small molecules on Ru, Rh, Ir and NiAl, derived from measurements (three are those of functionals that match molecular beams, one of them RPBE), the mean absolute error was 0.41 eV (46% of the mean size) in rev-vdW-DF2, 0.50 (55%) in r²SCAN+rVV10, 0.35 (39%) in optB88-vdW and 0.16 (18%) in RPBE. On average rev-vdW-DF2 put the 7 from the gas 0.56 eV (77%) too low, the 5 splittings on the surface 0.29 eV (31%) too low and the 3 recombinations 0.28 eV (22%) too high. In rev-vdW-DF2, 29 differences between them of over 0.2 eV (0.87 on average) were 58% off, and 86% had the right sign. So rev-vdW-DF2 missed our pass mark (0.2 eV and 25%, with differences under 50% off and 85% right in sign). RPBE met it. Trends between faces are barely tested. No measured case had a halogen, a precursor or a large ligand, or was on Mo or a silicide.", "Against 9 binding energies of H, O and small molecules on Ru, Rh and Ir, derived from measurements, the mean absolute error was 0.33 eV (29% of the mean size) in rev-vdW-DF2, 0.49 (43%) in r²SCAN+rVV10, 0.33 (29%) in optB88-vdW and 0.29 (25%) in RPBE. In rev-vdW-DF2, all of them were too strong. RPBE's error is mostly that of NH₃ and two alkanes, which it binds too weakly or not at all. In rev-vdW-DF2, 7 differences between them of over 0.2 eV (0.61 on average) were 25% off, and 100% had the right sign. So rev-vdW-DF2 missed our pass mark (0.2 eV and 25%, with differences under 50% off and 85% right in sign). Trends between faces are barely tested. No measured case had a halogen, a precursor or a large ligand, or was on Mo or a compound."], "this_network": {"fragments": 83, "steps": {"with a saddle": 121, "with no saddle on their lowest proposed path": 3, "with an estimated top": 1, "dropped, since a fragment of theirs falls apart by itself": 1, "left out for want of a value": 1}, "layers": 18, "left_out": ["C2H5* → CH3* + CH2*"]}, "how_steps_are_given": "Each functional's list is the reaction energy and the barrier (electronic, in eV), and log10 of the rate constant per second at 200, 300 and 400 °C. All are for the bare face, and count from reactants that lie apart, so crowding changes them. A rate is the constant times each reactant's coverage, and a landing's is for one site at its dose's pressure. The bonds and the prefactor are rev-vdW-DF2's, and the prefactor goes with the electronic barrier at 300 °C. The lists of fastest steps rank only scissions, chosen transfers and desorption, and not additions or most other reverse steps, which may be faster.", "cycle": {"simulation": "rev-vdW-DF2's at 375 °C", "outcome": "self-limited growth", "its last cycle's balance for each Ir atom, to two figures, without traces but with side reactions, which an endless supply of gas can make huge": "Ir(C2H4)2(acac)(g) + 2.1e+07 N2H4(g) → Ir(s) + 0.7 C2H4(g) + 0.18 CO2(g) + 5 HCN(g) + 1.4 CO(g) + 1.8e+07 H2(g) + 1.3e+07 N2(g) + 0.88 CH4(g) + 1.6e+07 NH3(g) + 0.22 H2O(g)", "route": "One closed route along that cycle's net flows, for one unit of Ir. Others run beside it, so its net reaction needn't be the balance.", "net": {"reaction": "Ir(C2H4)2(acac)(g) + 2 N2H4(g) → Ir(s) + 3/2 C2H4(g) + 4 HCN(g) + 2 CO(g) + 13/2 H2(g)", "electronic energy, and free energy at 200, 300 and 400 °C with each gas at 1 bar, in eV": {"rev-vdW-DF2": [7.57, -1.75, -3.3, -4.87], "r²SCAN+rVV10": [8.68, -0.64, -2.19, -3.75], "optB88-vdW": [7.11, -2.21, -3.76, -5.32], "RPBE": [6.18, -3.14, -4.69, -6.26]}, "agreement": "The functionals agree on the sign at 300 °C, where they differ by up to 2.50 eV, or 72% of its mean size.", "by_other_methods": {"about": "Enthalpy at 298 K, partly from measurement. The gases and the solid's free atoms are in each method, in Gaussians, with rev-vdW-DF2's vibrations. The atoms condense by their elements' measured enthalpies of sublimation (CRC Handbook, 2000), and a compound forms from its elements in rev-vdW-DF2. It has no spin–orbit coupling, whose lowering of a heavy atom would put deposition further downhill. No rate or simulation uses it. Against the tabulated enthalpies of 12 reductions of gaseous halides and oxides by H₂, the mean absolute error was 0.46 eV (20% of the mean size) in ωB97M-V, 0.55 (23%) in ωB97M(2) and 0.35 (15%) in CCSD(T). So ωB97M-V missed our pass mark (0.5 eV and 15%). On the 26 reactions by which the slabs' methods were checked, the mean absolute error was 0.72 eV (21% of the mean size) in ωB97M-V, 0.85 (25%) in ωB97M(2) and 0.32 (9.4%) in CCSD(T). On the 3 that burn ligands, the mean absolute error was 1.68 eV (2.7% of the mean size) in ωB97M-V, 1.68 (2.7%) in ωB97M(2) and 0.32 (2.1%) in CCSD(T) (on the 1 that gave a value). No scored case had Rh or Ir.", "enthalpy_at_25_°C_eV": {"CCSD(T)": 4.52, "ωB97M-V": 5.13, "ωB97M(2)": 5.34}}}, "doses": [{"dose": "Ir(C2H4)2(acac)", "sum": "Ir(C2H4)2(acac)(g) → Ir(s) + 2 CO(g) + 13/2 H2(g) + 2 CHC* + 3 C*", "steps": [{"step": "Ir(C2H4)2(acac)(g) → Ir(C2H4)2(acac)*", "rev-vdW-DF2": [-3.59, 0.0, 3.6, 3.6, 3.6], "r²SCAN+rVV10": [-4.29, 0.0, 3.6, 3.6, 3.6], "optB88-vdW": [-3.46, 0.0, 3.6, 3.6, 3.6], "RPBE": [-0.67, 0.0, 3.6, 2.8, 1.9]}, {"step": "Ir(C2H4)2(acac)* → Ir(CH2CH)(C2H4)(acac)* + H*, with no saddle by assumption", "note": "Many starts of Ir(C2H4)2(acac)* fell apart as they relaxed on the learned potential PET-MAD, so the simulation lets it split and rejoin with no saddle, beside any path that has one. DFT didn't test that.", "reaction_energy_eV": {"rev-vdW-DF2": -1.26, "r²SCAN+rVV10": -1.39, "optB88-vdW": -1.16, "RPBE": -1.19}}, {"step": "Ir(CH2CH)(C2H4)(acac)* → Ir(CH2CH)(acac)* + C2H4*", "note": "Its top is the highest of several saddles.", "rev-vdW-DF2": [-0.13, 6.9, 7.9, 8.7], "r²SCAN+rVV10": [-0.19, 0.64, 6.2, 7.4, 8.2], "optB88-vdW": [-0.1, 0.53, 7.3, 8.3, 9.0], "RPBE": [-0.11, 0.64, 6.1, 7.3, 8.1], "bonds_at_the_saddle": "Ir–C 2.13 Å", "log10_prefactor": 13.0}, {"step": "Ir(CH2CH)(acac)* → Ir(acac)* + CH2CH*", "rev-vdW-DF2": [-0.27, 0.72, 7.0, 8.3, 9.2], "r²SCAN+rVV10": [-0.29, 0.78, 6.4, 7.8, 8.8], "optB88-vdW": [-0.19, 0.69, 7.3, 8.6, 9.4], "RPBE": [-0.1, 0.55, 8.9, 9.8, 10.5], "bonds_at_the_saddle": "Ir–C 2.45 Å", "log10_prefactor": 14.7}, {"step": "Ir(acac)* → Ir(CH3C(O)CHC(CH2)O)* + H*", "rev-vdW-DF2": [-0.5, 0.59, 7.9, 8.8, 9.4], "r²SCAN+rVV10": [-0.65, 8.1, 9.0, 9.5], "optB88-vdW": [-0.48, 0.68, 7.0, 8.0, 8.7], "RPBE": [-0.4, 0.7, 6.7, 7.8, 8.6], "bonds_at_the_saddle": "C–H 1.44 Å", "log10_prefactor": 14.0}, {"step": "Ir(CH3C(O)CHC(CH2)O)* → Ir* + CH3C(O)CHC(CH2)O*", "rev-vdW-DF2": [0.03, 0.71, 5.3, 6.6, 7.5], "r²SCAN+rVV10": [0.0, 0.73, 5.0, 6.3, 7.3], "optB88-vdW": [0.08, 0.69, 5.4, 6.7, 7.6], "RPBE": [0.24, 0.73, 5.0, 6.3, 7.3], "bonds_at_the_saddle": "Ir–O 3.24 Å", "log10_prefactor": 12.8}, {"step": "CH3C(O)CHC(CH2)O* → CH2C(O)CHC(CH2)O* + H*", "rev-vdW-DF2": [-0.48, 0.58, 8.0, 8.9, 9.6], "r²SCAN+rVV10": [-0.62, 0.52, 8.6, 9.4, 10.0], "optB88-vdW": [-0.43, 0.65, 7.3, 8.4, 9.1], "RPBE": [-0.36, 0.66, 7.2, 8.2, 9.0], "bonds_at_the_saddle": "C–H 1.30 Å", "log10_prefactor": 14.1}, {"step": "CH2C(O)CHC(CH2)O* → CH2C(O)CHC(CH)O* + H*", "rev-vdW-DF2": [-0.07, 0.61, 7.9, 8.8, 9.5], "r²SCAN+rVV10": [-0.11, 0.63, 7.7, 8.7, 9.4], "optB88-vdW": [0.02, 0.7, 6.9, 8.0, 8.8], "RPBE": [-0.08, 0.6, 8.0, 8.9, 9.5], "bonds_at_the_saddle": "C–H 1.48 Å", "log10_prefactor": 14.2}, {"step": "CH2C(O)CHC(CH)O* → CHC(O)CHC(CH)O* + H*", "rev-vdW-DF2": [-0.12, 0.56, 8.4, 9.2, 9.8], "r²SCAN+rVV10": [-0.15, 0.59, 8.1, 9.0, 9.6], "optB88-vdW": [-0.04, 0.66, 7.4, 8.4, 9.1], "RPBE": [-0.14, 0.55, 8.6, 9.4, 9.9], "bonds_at_the_saddle": "C–H 1.48 Å", "log10_prefactor": 14.2}, {"step": "CHC(O)CHC(CH)O* → CHC(O)CC(CH)O* + H*", "note": "Its lowest proposed path had no saddle. Any further barrier is the height of a pose on that path over the lowest one.", "rev-vdW-DF2": [-0.39, 9.4, 10.3, 10.9], "r²SCAN+rVV10": [-0.35, 0.65, 8.4, 9.5, 10.3], "optB88-vdW": [-0.41, 0.55, 9.5, 10.4, 11.0], "RPBE": [-0.75, 0.19, 13.0, 13.1, 13.1], "log10_prefactor": 15.2}, {"step": "CHC(O)CC(CH)O* → CHC(O)CCO* + CH*", "rev-vdW-DF2": [-0.16, 0.84, 5.0, 6.5, 7.6], "r²SCAN+rVV10": [-0.24, 0.83, 5.1, 6.6, 7.6], "optB88-vdW": [-0.07, 5.2, 6.7, 7.7], "RPBE": [-0.16, 0.84, 4.9, 6.5, 7.5], "bonds_at_the_saddle": "C–C 2.19 Å", "log10_prefactor": 13.9}, {"step": "CHC(O)CCO* → CHC(C)O* + CO*", "rev-vdW-DF2": [-0.79, 0.41, 9.1, 9.9, 10.4], "r²SCAN+rVV10": [-0.94, 0.37, 9.5, 10.2, 10.7], "optB88-vdW": [-0.84, 0.41, 9.2, 9.9, 10.4], "RPBE": [-0.95, 0.41, 9.1, 9.8, 10.4], "bonds_at_the_saddle": "C–C 1.88 Å", "log10_prefactor": 13.5}, {"step": "CHC(C)O* → CCO* + CH*", "rev-vdW-DF2": [-1.02, 0.78, 5.9, 7.3, 8.3], "r²SCAN+rVV10": [-1.13, 5.5, 7.0, 8.0], "optB88-vdW": [-0.9, 0.75, 6.2, 7.6, 8.5], "RPBE": [-0.99, 0.79, 5.8, 7.2, 8.2], "bonds_at_the_saddle": "C–C 2.17 Å", "log10_prefactor": 14.2}, {"step": "C2H4* → CH2CH* + H*", "rev-vdW-DF2": [-0.41, 0.29, 11.2, 11.4, 11.5], "r²SCAN+rVV10": [0.18, 12.3, 12.3, 12.3], "optB88-vdW": [-0.24, 0.45, 9.4, 10.0, 10.3], "RPBE": [-0.2, 0.47, 9.2, 9.8, 10.2], "bonds_at_the_saddle": "C–H 1.47 Å", "log10_prefactor": 13.9}, {"step": "CH2CH* → C2H2* + H*", "times": "2", "rev-vdW-DF2": [-0.76, 0.27, 10.6, 11.0, 11.4], "r²SCAN+rVV10": [-0.83, 0.22, 11.0, 11.4, 11.7], "optB88-vdW": [-0.77, 0.27, 10.5, 11.0, 11.3], "RPBE": [-0.74, 0.26, 10.6, 11.1, 11.4], "bonds_at_the_saddle": "C–H 1.44 Å", "log10_prefactor": 13.4}, {"step": "CCO* → CO* + C*", "rev-vdW-DF2": [-0.96, 0.61, 6.7, 7.8, 8.5], "r²SCAN+rVV10": [-1.12, 0.61, 6.7, 7.8, 8.5], "optB88-vdW": [-0.95, 0.65, 6.3, 7.4, 8.2], "RPBE": [-1.0, 0.6, 6.8, 7.8, 8.5], "bonds_at_the_saddle": "C–C 1.79 Å", "log10_prefactor": 13.1}, {"step": "C2H2* → CHC* + H*", "times": "2", "rev-vdW-DF2": [0.21, 0.94, 4.5, 6.1, 7.2], "r²SCAN+rVV10": [0.11, 0.92, 4.7, 6.2, 7.3], "optB88-vdW": [0.27, 1.0, 3.9, 5.6, 6.8], "RPBE": [0.26, 0.98, 4.1, 5.7, 6.9], "bonds_at_the_saddle": "C–H 1.47 Å", "log10_prefactor": 14.3}, {"step": "CO* → CO(g)", "times": "2", "rev-vdW-DF2": [2.24, 2.24, -7.5, -3.5, -0.7], "r²SCAN+rVV10": [2.48, 2.48, -10.0, -5.6, -2.5], "optB88-vdW": [2.2, 2.2, -7.1, -3.2, -0.4], "RPBE": [1.87, 1.87, -3.6, -0.3, 2.0], "log10_prefactor": 16.2}, {"step": "CH* → C* + H*", "times": "2", "rev-vdW-DF2": [0.09, 1.03, 3.5, 5.2, 6.5], "r²SCAN+rVV10": [0.01, 1.06, 3.3, 5.0, 6.3], "optB88-vdW": [0.13, 1.09, 2.9, 4.8, 6.1], "RPBE": [0.14, 1.08, 3.0, 4.8, 6.1], "bonds_at_the_saddle": "C–H 1.46 Å", "log10_prefactor": 14.3}, {"step": "2 H* → H2*, with no saddle by assumption", "times": "13/2", "note": "Many starts of H2* fell apart as they relaxed on the learned potential PET-MAD, so the simulation lets it split and rejoin with no saddle, beside any path that has one. DFT didn't test that.", "reaction_energy_eV": {"rev-vdW-DF2": 1.24, "r²SCAN+rVV10": 1.51, "optB88-vdW": 1.13, "RPBE": 1.04}}, {"step": "H2* → H2(g)", "times": "13/2", "rev-vdW-DF2": [0.05, 0.05, 11.7, 11.6, 11.6], "r²SCAN+rVV10": [0.07, 0.07, 11.5, 11.5, 11.4], "optB88-vdW": [0.06, 0.06, 11.5, 11.5, 11.5], "RPBE": [-0.03, 0.0, 12.6, 12.3, 12.2], "log10_prefactor": 12.1}, {"step": "Ir* → Ir(s)", "reaction_energy_eV": {"rev-vdW-DF2": -0.85, "r²SCAN+rVV10": -0.91, "optB88-vdW": -0.74, "RPBE": -0.7}}]}, {"dose": "N2H4", "sum": "2 N2H4(g) + 2 CHC* + 3 C* → 3/2 C2H4(g) + 4 HCN(g)", "steps": [{"step": "N2H4(g) → N2H4*", "times": "2", "rev-vdW-DF2": [-1.96, 0.0, 5.2, 5.1, 5.1], "r²SCAN+rVV10": [-2.23, 0.0, 5.2, 5.1, 5.1], "optB88-vdW": [-1.9, 0.0, 5.2, 5.1, 5.1], "RPBE": [-1.03, 0.0, 5.2, 5.1, 5.1]}, {"step": "N2H4* → NH2NH* + H*", "times": "2", "rev-vdW-DF2": [-0.38, 0.66, 8.0, 8.9, 9.5], "r²SCAN+rVV10": [-0.48, 0.71, 7.4, 8.4, 9.2], "optB88-vdW": [-0.36, 0.69, 7.7, 8.7, 9.3], "RPBE": [-0.25, 0.7, 7.6, 8.6, 9.3], "bonds_at_the_saddle": "N–H 1.49 Å", "log10_prefactor": 14.7}, {"step": "NH2NH* → NHNH* + H*", "times": "2", "rev-vdW-DF2": [-0.85, 0.7, 7.4, 8.4, 9.1], "r²SCAN+rVV10": [-0.95, 0.71, 7.3, 8.4, 9.1], "optB88-vdW": [-0.79, 0.76, 6.8, 7.9, 8.7], "RPBE": [-0.74, 0.8, 6.3, 7.5, 8.4], "bonds_at_the_saddle": "N–H 1.39 Å", "log10_prefactor": 14.6}, {"step": "NHNH* → 2 NH*", "times": "2", "rev-vdW-DF2": [-0.54, 0.55, 8.4, 9.3, 9.9], "r²SCAN+rVV10": [-0.63, 0.62, 7.6, 8.6, 9.4], "optB88-vdW": [-0.51, 0.51, 8.8, 9.6, 10.2], "RPBE": [-0.46, 0.55, 8.4, 9.3, 9.9], "bonds_at_the_saddle": "N–N 2.04 Å", "log10_prefactor": 14.1}, {"step": "NH* → H* + N*", "times": "4", "rev-vdW-DF2": [0.27, 1.15, 2.8, 4.6, 5.9], "r²SCAN+rVV10": [0.26, 1.22, 2.0, 4.0, 5.4], "optB88-vdW": [0.3, 1.16, 2.7, 4.5, 5.8], "RPBE": [0.26, 1.09, 3.4, 5.1, 6.3], "bonds_at_the_saddle": "N–H 1.43 Å", "log10_prefactor": 14.7}, {"step": "CHC* + H* → C2H2*", "times": "2", "rev-vdW-DF2": [-0.21, 0.73, 5.1, 6.5, 7.4], "r²SCAN+rVV10": [-0.11, 0.81, 4.2, 5.8, 6.8], "optB88-vdW": [-0.27, 0.73, 5.1, 6.5, 7.4], "RPBE": [-0.26, 0.72, 5.2, 6.6, 7.5], "bonds_at_the_saddle": "C–H 1.47 Å", "log10_prefactor": 12.9}, {"step": "C2H2* → 2 CH*", "times": "1/2", "rev-vdW-DF2": [-0.46, 1.28, 0.3, 2.6, 4.2], "r²SCAN+rVV10": [-0.61, 1.28, 0.4, 2.7, 4.3], "optB88-vdW": [-0.34, 1.27, 0.4, 2.7, 4.3], "RPBE": [-0.44, 1.28, 0.3, 2.6, 4.2], "bonds_at_the_saddle": "C–C 2.02 Å", "log10_prefactor": 13.9}, {"step": "CH* → C* + H*", "values": "as above"}, {"step": "C2H2* + H* → CH2CH*", "times": "3/2", "rev-vdW-DF2": [0.76, 1.03, 2.0, 4.0, 5.3], "r²SCAN+rVV10": [0.83, 1.05, 1.8, 3.8, 5.2], "optB88-vdW": [0.77, 1.04, 2.0, 3.9, 5.3], "RPBE": [0.74, 1.0, 2.4, 4.3, 5.6], "bonds_at_the_saddle": "C–H 1.44 Å", "log10_prefactor": 13.1}, {"step": "CH2CH* + H* → C2H4*", "times": "3/2", "rev-vdW-DF2": [0.41, 0.69, 5.0, 6.4, 7.4], "r²SCAN+rVV10": [0.75, 4.4, 5.9, 6.9], "optB88-vdW": [0.24, 0.69, 5.1, 6.5, 7.4], "RPBE": [0.2, 0.67, 5.2, 6.6, 7.5], "bonds_at_the_saddle": "C–H 1.47 Å", "log10_prefactor": 12.5}, {"step": "C2H4* → C2H4(g)", "times": "3/2", "rev-vdW-DF2": [1.68, 1.68, -0.7, 2.3, 4.4], "r²SCAN+rVV10": [1.92, 1.92, -3.2, 0.2, 2.6], "optB88-vdW": [1.63, 1.63, -0.1, 2.8, 4.8], "RPBE": [0.92, 0.92, 7.4, 9.0, 10.1], "log10_prefactor": 17.1}, {"step": "C* + N* → CN*", "times": "4", "rev-vdW-DF2": [0.03, 1.57, -4.4, -1.4, 0.6], "r²SCAN+rVV10": [0.06, 1.68, -5.6, -2.4, -0.2], "optB88-vdW": [-0.06, 1.44, -2.9, -0.2, 1.7], "RPBE": [0.01, 1.53, -3.9, -1.0, 1.0], "bonds_at_the_saddle": "C–N 2.01 Å", "log10_prefactor": 12.4}, {"step": "CN* + H* → HCN*", "times": "4", "rev-vdW-DF2": [0.0, 0.71, 5.2, 6.6, 7.5], "r²SCAN+rVV10": [0.14, 0.79, 4.3, 5.8, 6.9], "optB88-vdW": [-0.03, 0.71, 5.2, 6.5, 7.5], "RPBE": [-0.03, 0.72, 5.2, 6.5, 7.5], "bonds_at_the_saddle": "C–H 1.44 Å", "log10_prefactor": 12.8}, {"step": "HCN* → HCN(g)", "times": "4", "rev-vdW-DF2": [2.28, 2.28, -6.6, -2.4, 0.5], "r²SCAN+rVV10": [2.52, 2.52, -9.1, -4.5, -1.3], "optB88-vdW": [2.14, 2.14, -5.0, -1.2, 1.6], "RPBE": [1.49, 1.49, 1.9, 4.6, 6.4], "log10_prefactor": 17.6}]}]}, "competing_reactions": {"fastest_steps_of_each_reactant_and_ligand": {"Ir(C2H4)2(acac)*": [{"step": "Ir(C2H4)2(acac)* → Ir(CH2CH)(C2H4)(acac)* + H*, with no saddle by assumption", "values": "as above"}, {"step": "Ir(C2H4)2(acac)* → Ir(C2H4)(acac)* + C2H4*", "rev-vdW-DF2": [-1.24, 0.16, 11.7, 12.0, 12.2], "r²SCAN+rVV10": [-1.31, 0.19, 11.3, 11.7, 12.0], "optB88-vdW": [-1.21, 0.15, 11.8, 12.1, 12.3], "RPBE": [-1.39, 0.16, 11.7, 12.0, 12.2], "bonds_at_the_saddle": "Ir–C 2.31 Å", "log10_prefactor": 13.4}, {"step": "Ir(C2H4)2(acac)* → Ir(C2H4)2* + acac*", "note": "Its top is the highest of several saddles.", "rev-vdW-DF2": [-1.17, 0.28, 10.8, 11.3, 11.6], "r²SCAN+rVV10": [-1.24, 0.29, 10.7, 11.2, 11.5], "optB88-vdW": [-1.1, 0.28, 10.9, 11.3, 11.7], "RPBE": [-1.34, 0.21, 11.5, 11.9, 12.1], "bonds_at_the_saddle": "Ir–O 2.42 Å", "log10_prefactor": 13.7}, {"step": "Ir(C2H4)2(acac)* → Ir(C2H4)2(acac)(g)", "rev-vdW-DF2": [3.59, 3.59, -18.5, -11.7, -7.1], "r²SCAN+rVV10": [4.29, 4.29, -25.9, -17.9, -12.3], "optB88-vdW": [3.46, 3.46, -17.1, -10.6, -6.1], "RPBE": [0.67, 0.67, 12.6, 13.1, 13.1], "log10_prefactor": 19.8}], "N2H4*": [{"step": "N2H4* → 2 NH2*", "rev-vdW-DF2": [-2.11, 0.26, 11.2, 11.6, 11.8], "r²SCAN+rVV10": [-2.27, 0.35, 10.2, 10.8, 11.2], "optB88-vdW": [-2.13, 0.22, 11.6, 11.9, 12.2], "RPBE": [-2.05, 0.23, 11.5, 11.9, 12.1], "bonds_at_the_saddle": "N–N 1.86 Å", "log10_prefactor": 13.9}, {"step": "N2H4* → NH2NH* + H*", "values": "as above"}, {"step": "acac* + N2H4* → Hacac* + NH2NH*", "rev-vdW-DF2": [-0.26, 5.8, 7.2, 8.1], "r²SCAN+rVV10": [-0.29, 0.97, 4.2, 5.8, 7.0], "optB88-vdW": [-0.24, 0.74, 6.6, 7.8, 8.6], "RPBE": [-0.09, 0.69, 7.2, 8.3, 9.1], "bonds_at_the_saddle": "N–H 1.39 Å, O–H 1.15 Å", "log10_prefactor": 14.4}, {"step": "N2H4* → N2H4(g)", "rev-vdW-DF2": [1.96, 1.96, -2.6, 0.9, 3.3], "r²SCAN+rVV10": [2.23, 2.23, -5.4, -1.4, 1.3], "optB88-vdW": [1.9, 1.9, -2.0, 1.4, 3.7], "RPBE": [1.03, 1.03, 7.3, 9.0, 10.2], "log10_prefactor": 18.1}], "C2H4*": [{"step": "C2H4* → CH2CH* + H*", "values": "as above"}, {"step": "C2H4* → 2 CH2*", "rev-vdW-DF2": [-0.02, 1.13, 1.7, 3.7, 5.1], "r²SCAN+rVV10": [-0.1, 1.11, 2.0, 3.9, 5.3], "optB88-vdW": [0.02, 1.21, 1.0, 3.1, 4.6], "RPBE": [0.04, 1.25, 0.5, 2.7, 4.2], "bonds_at_the_saddle": "C–C 1.98 Å", "log10_prefactor": 13.7}, {"step": "C2H4* → C2H4(g)", "values": "as above"}], "acac*": [{"step": "acac* → CH3C(CH)O* + CH3CO*", "rev-vdW-DF2": [-0.74, 0.41, 9.0, 9.8, 10.3], "r²SCAN+rVV10": [-0.91, 0.4, 9.1, 9.8, 10.4], "optB88-vdW": [-0.71, 0.41, 9.0, 9.7, 10.3], "RPBE": [-0.7, 0.35, 9.7, 10.3, 10.8], "bonds_at_the_saddle": "C–C 1.95 Å", "log10_prefactor": 13.4}, {"step": "acac* → CH3C(O)CHC(CH2)O* + H*", "rev-vdW-DF2": [-0.56, 0.52, 7.8, 8.6, 9.1], "r²SCAN+rVV10": [-0.78, 0.38, 9.3, 9.8, 10.2], "optB88-vdW": [-0.48, 0.62, 6.8, 7.7, 8.4], "RPBE": [-0.16, 0.88, 4.0, 5.4, 6.4], "bonds_at_the_saddle": "C–H 1.34 Å", "log10_prefactor": 13.1}, {"step": "acac* + N2H4* → Hacac* + NH2NH*", "values": "as above"}]}, "the_precursor_alone": {"about": "One dose and purge of the precursor on the clean face at 400 °C, in rev-vdW-DF2's simulation.", "gases_given_off_less_taken_up_per_nm2": {"H2(g)": 8.4, "CO(g)": 1.9, "Ir(C2H4)2(acac)(g)": -1.4, "H2O(g)": 0.4, "C2H4(g)": 0.35, "C2H2(g)": 0.34, "CO2(g)": 0.26}, "left_on_each_nm2": {"C*": 4.3, "CHC*": 1.7, "C2*": 0.75}, "doubt": "For its gases to leave at 400 °C, the model's crowding has to weaken their binding: C2H2's by at least 1.2 eV. On a real face they may stay, or react in another way.", "one_of_its_routes": "Ir(C2H4)2(acac)(g) → Ir(s) + 2 CO(g) + 13/2 H2(g) + 2 CHC* + 3 C*", "steps": [{"step": "Ir(C2H4)2(acac)(g) → Ir(C2H4)2(acac)*", "values": "as above"}, {"step": "Ir(C2H4)2(acac)* → Ir(CH2CH)(C2H4)(acac)* + H*, with no saddle by assumption", "values": "as above"}, {"step": "Ir(CH2CH)(C2H4)(acac)* → Ir(CH2CH)(acac)* + C2H4*", "values": "as above"}, {"step": "Ir(CH2CH)(acac)* → Ir(acac)* + CH2CH*", "values": "as above"}, {"step": "Ir(acac)* → Ir(CH3C(O)CHC(CH2)O)* + H*", "values": "as above"}, {"step": "Ir(CH3C(O)CHC(CH2)O)* → Ir* + CH3C(O)CHC(CH2)O*", "values": "as above"}, {"step": "CH3C(O)CHC(CH2)O* → CH2C(O)CHC(CH2)O* + H*", "values": "as above"}, {"step": "CH2C(O)CHC(CH2)O* → CH2C(O)CHC(CH)O* + H*", "values": "as above"}, {"step": "CH2C(O)CHC(CH)O* → CHC(O)CHC(CH)O* + H*", "values": "as above"}, {"step": "CHC(O)CHC(CH)O* → CHC(O)CC(CH)O* + H*", "values": "as above"}, {"step": "CHC(O)CC(CH)O* → CHC(O)CCO* + CH*", "values": "as above"}, {"step": "CHC(O)CCO* → CHC(C)O* + CO*", "values": "as above"}, {"step": "CHC(C)O* → CCO* + CH*", "values": "as above"}, {"step": "C2H4* → CH2CH* + H*", "values": "as above"}, {"step": "CH2CH* → C2H2* + H*", "times": "2", "values": "as above"}, {"step": "CCO* → CO* + C*", "values": "as above"}, {"step": "C2H2* → CHC* + H*", "times": "2", "values": "as above"}, {"step": "CO* → CO(g)", "times": "2", "values": "as above"}, {"step": "CH* → C* + H*", "times": "2", "values": "as above"}, {"step": "2 H* → H2*, with no saddle by assumption", "times": "13/2", "values": "as above"}, {"step": "H2* → H2(g)", "times": "13/2", "values": "as above"}, {"step": "Ir* → Ir(s)", "values": "as above"}]}, "by_thermodynamics": {"about": "Each reactant's most favourable overall reaction by itself or with the film, whatever its rate, among the calculated solids and this network's gases, by rev-vdW-DF2's free energy at 300 °C.", "Ir(C2H4)2(acac)": {"reaction": "Ir(C2H4)2(acac)(g) → Ir(s) + 17/4 C(s) + CO2(g) + 15/4 CH4(g)", "electronic energy, and free energy at 200, 300 and 400 °C with each gas at 1 bar, in eV": {"rev-vdW-DF2": [-4.35, -6.82, -7.28, -7.73], "r²SCAN+rVV10": [-4.37, -6.84, -7.31, -7.76], "optB88-vdW": [-4.28, -6.75, -7.21, -7.66], "RPBE": [-4.21, -6.68, -7.14, -7.59]}, "agreement": "The functionals agree on the sign at 300 °C, where they differ by up to 0.17 eV, or 2% of its mean size."}, "N2H4": {"reaction": "N2H4(g) → 2 H2(g) + N2(g)", "electronic energy, and free energy at 200, 300 and 400 °C with each gas at 1 bar, in eV": {"rev-vdW-DF2": [-0.21, -1.88, -2.13, -2.38], "r²SCAN+rVV10": [-0.06, -1.73, -1.98, -2.23], "optB88-vdW": [-0.34, -2.0, -2.25, -2.51], "RPBE": [-0.4, -2.07, -2.32, -2.57]}, "agreement": "The functionals agree on the sign at 300 °C, where they differ by up to 0.34 eV, or 16% of its mean size."}}, "decomposition_in_the_gas": {"method": "Single points in Gaussian bases in our DFT code, on PBE0-D3(BJ) structures, for the single steps that a search with the learned potential OrbMol-v2 found likeliest. Saddles have transition-state theory's rates, and bonds that break without one a ceiling, from rejoining at every collision. The rates are for 10 Pa of the vapour in 100 Pa of N2, and are forward ones alone, so less is lost where the products rejoin. Surfaces, chains and routes of several steps aren't counted, and can be far faster. Against 5 measured rates of silanes' and aluminium alkyls' eliminations at high pressure, the rates were off by a mean factor of 18.1 in ωB97M-V, 19.8 in PBE0-D3(BJ) and 86.0 in r²SCAN-D4. As free-energy barriers, in ωB97M-V, 8 differences between them of over 0.2 eV (0.68 on average) were 29% off, and 100% had the right sign. So ωB97M-V missed our pass mark (tenfold, with differences under 50% off and 85% right in sign). No transition metal's rate was checked, nor the slowing at low pressure. These rates aren't in the simulation.", "Ir(C2H4)2(acac)": {"no_result": "It isn't given here."}, "N2H4": {"fastest_at_400_°C": "N2H4 → 2 NH2", "doubts": ["The total lacks N2H4 → NHNH + H2, which has no rate but may be faster."], "log10 of a ceiling on the calculated channels' forward rate per second at 200, 300 and 400 °C": {"ωB97M-V": [-16.7, -11.6, -8.0], "PBE0-D3(BJ)": [-16.1, -11.1, -7.6], "r²SCAN-D4": [-13.5, -9.0, -5.9], "ωB97M(2)": [-16.8, -11.7, -8.1], "CCSD(T)": [-15.6, -10.7, -7.3]}}}}, "simulated_growth": {"about": "Simulated every 25 °C. Growth is the metal's atoms a nm² in the last cycle, and counts from 0.15. It's unlimited, as in chemical vapour deposition, if it's over 30 or if a dose of the precursor by itself still deposits over a quarter as much after 200 to 1,900 s of it, on the shared steps, which lack any traps or routes that this cycle's add. That deposit may then still be changing, by tenfold or more. What one reactant deposits otherwise is named at about that share, and etching is a net loss of the metal. Such rates assume an endless supply of gas. Self-limited growth needn't be saturated, since the cycle may clear the residues that stop a reactant by itself. A window is where growth is self-limited, the metal's share of the deposit is within 9 at.% of the film's, the precursor doesn't go on depositing with its residues, and no foreign solid is named. One is named only if it's favoured at the end of every dose (in unlimited growth, of the precursor's), among the elements and the incomplete set of compounds, nearly all binary, that were calculated. The face also has to hold over one atom a nm² of each of its foreign elements, even if only in whole ligands, so a solid may be favoured within a window too. Of several, the one that gains most for each of its atoms is named, though another may be more stable. Where the cycles swing, and no solid passes that test in all of them, one that passes it in over half of them is named. All four functionals put every checked deposition from a halide, a carbonyl or RuO4 too far uphill, by about half of its enthalpy's mean size, so a lack of growth, or etching, may be false even where they agree.", "doubt": "As the precursor lands, a ligand already lets go of much of its hold on the metal, so its binding includes that, and its first barriers aren't those of the whole molecule. Whether a search finds such a form is partly chance, and can make similar precursors' binding differ by over 2 eV. The precursor's carbon has no sink in the model's main runs, so any that stays shuts the face, and limits the growth by assumption. A lack of deposition by the precursor alone, or a window's upper end, is therefore no sign that it's stable. In the other limit, if its carbon can also become graphite with no barrier, which may be too easy, the precursor alone first goes on depositing at 175 °C in rev-vdW-DF2. Only bare C atoms and chains become graphite, so any other fragments can jam the face, and delay that by over 100 K. Near or below the simulated amounts of C*, DFT's layers rebuild the face or react, so their saturation is unsure, and a real face may go on reacting.", "rev-vdW-DF2": {"outcomes": {"50 to 275 °C": "no growth of Ir, with solid C favoured", "300 °C": "no growth of Ir", "325 to 650 °C": "self-limited growth"}, "°C": [100, 150, 200, 250, 300, 350, 400], "Ir in a cycle": [0, 0, 0.017, 0.015, 0.056, 0.83, 0.98], "Ir from the precursor alone, with no sink for its carbon": [0, 0, 0, 0, 0, 0, 0], "Ir from the precursor alone, if its residues can form solids, and its carbon graphite, with no barrier": [0, 0.046, 5.9, 26, 160, 2000, 14000], "C left in broken ligands by its first dose": [13, 13, 12, 10, 10, 10, 9.3], "at_300_°C_where_the_cycles_give_no_growth": {"left_on_each_nm2": {"C*": 6.5}, "most_limiting_step": "C* + N* → CN*, in the dose and purge of N2H4. Its barrier on the bare face is 1.57 eV. Made ten times faster both ways, it raises the growth a few cycles later from 0.056 to 0.27, the most of 58 tried that pile up no residue. Over the last 20 of 200 more cycles the mean growth is 0.27 with that haste, and 0.056 without."}}, "r²SCAN+rVV10": {"outcomes": {"50 to 275 °C": "no growth of Ir, with solid C favoured", "300 to 325 °C": "no growth of Ir", "350 to 650 °C": "self-limited growth"}, "°C": [100, 150, 200, 250, 300, 350, 400], "Ir in a cycle": [0, 0, 0.04, 0.031, 0.021, 0.17, 0.75], "Ir from the precursor alone, with no sink for its carbon": [0, 0, 0, 0, 0, 0, 0], "Ir from the precursor alone, if its residues can form solids, and its carbon graphite, with no barrier": [0, 0.044, 0.81, 10, 25, 170, 2200], "C left in broken ligands by its first dose": [14, 14, 14, 12, 10, 10, 10], "at_325_°C_where_the_cycles_give_no_growth": {"left_on_each_nm2": {"C*": 6.6}, "most_limiting_step": "NHNH* → NHN* + H*, in the dose and purge of N2H4. Its barrier on the bare face is 1.20 eV. Made ten times faster both ways, it raises the growth a few cycles later from 0.051 to 0.23, the most of 62 tried that pile up no residue. Over the last 20 of 200 more cycles the mean growth is 0.23 with that haste, and 0.051 without."}}, "optB88-vdW": {"outcomes": {"50 to 275 °C": "no growth of Ir, with solid C favoured", "300 °C": "self-limited growth, with solid C favoured", "325 to 650 °C": "self-limited growth"}, "°C": [100, 150, 200, 250, 300, 350, 400], "Ir in a cycle": [0, 0, 0.0052, 0.073, 0.24, 1.4, 1.6], "Ir from the precursor alone, with no sink for its carbon": [0, 0, 0, 0, 0, 0, 0], "Ir from the precursor alone, if its residues can form solids, and its carbon graphite, with no barrier": [0, 0.019, 5.1, 14, 26, 250, 2800], "C left in broken ligands by its first dose": [12, 12, 11, 11, 11, 11, 9.0], "at_275_°C_where_the_cycles_give_no_growth": {"left_on_each_nm2": {"C*": 6.7}, "most_limiting_step": "NHNH* → NHN* + H*, in the dose and purge of N2H4. Its barrier on the bare face is 1.18 eV. Made ten times faster both ways, it raises the growth a few cycles later from 0.039 to 0.12, the most of 52 tried that pile up no residue. Over the last 20 of 200 more cycles the mean growth is 0.12 with that haste, and 0.039 without."}}, "RPBE": {"outcomes": {"50 to 250 °C": "no growth of Ir, with solid C favoured", "275 °C": "no growth of Ir", "300 to 650 °C": "self-limited growth"}, "°C": [100, 150, 200, 250, 300, 350, 400], "Ir in a cycle": [0, 0, 0, 0.011, 0.17, 0.5, 0.56], "Ir from the precursor alone, with no sink for its carbon": [0, 0, 0, 0, 0, 0, 0], "Ir from the precursor alone, if its residues can form solids, and its carbon graphite, with no barrier": [0, 0.02, 0.11, 0.076, 0.051, 0.039, 0.033], "C left in broken ligands by its first dose": [8.3, 7.5, 7.1, 6.2, 5.0, 3.8, 3.6], "at_275_°C_where_the_cycles_give_no_growth": {"left_on_each_nm2": {"C*": 3.6}, "most_limiting_step": "C* + N* → CN*, in the dose and purge of N2H4. Its barrier on the bare face is 1.53 eV. Made ten times faster both ways, it raises the growth a few cycles later from 0.06 to 0.38, the most of 63 tried that pile up no residue. Over the last 20 of 200 more cycles the mean growth is 0.38 with that haste, and 0.06 without."}}, "rev-vdW-DF2, if every adsorbate crowds every other": {"50 to 350 °C": "no growth of Ir, with solid C favoured", "375 °C": "self-limited growth, with solid C favoured", "400 to 650 °C": "self-limited growth"}}, "one_simulated_cycle": {"about": "Cycle 7 of rev-vdW-DF2's simulation at 375 °C, on each nm². Only the largest amounts are given.", "doses": [{"dose": "Ir(C2H4)2(acac)", "gases_given_off_less_taken_up": {"H2(g)": 5.1, "CO(g)": 1.3, "Ir(C2H4)2(acac)(g)": -0.88, "C2H4(g)": 0.23, "H2O(g)": 0.19, "CO2(g)": 0.16, "C2H2(g)": 0.028}, "left_after_its_purge": {"C*": 4.8, "CHC*": 1.5, "C2*": 0.36}}, {"dose": "N2H4", "gases_given_off_less_taken_up": {"N2H4(g)": -18000000, "H2(g)": 16000000, "NH3(g)": 14000000, "N2(g)": 11000000, "HCN(g)": 4.5, "CH4(g)": 0.78, "C2H4(g)": 0.39}, "left_after_its_purge": {"C*": 2.7}}]}, "simulated_window_up_to_400_°C": {"rev-vdW-DF2": "325 to 400 °C", "r²SCAN+rVV10": "350 to 400 °C", "optB88-vdW": "325 to 400 °C", "RPBE": "300 to 400 °C", "agreement": "All have one, and share 350 to 400 °C.", "rev-vdW-DF2, if every adsorbate crowds every other": "400 °C", "rev-vdW-DF2, if the steps whose tops weren't found have no barrier": "325 to 400 °C", "what the precursor's own deposition leaves of each window if its carbon can also become graphite with no barrier": {"rev-vdW-DF2": "none", "r²SCAN+rVV10": "none", "optB88-vdW": "none", "RPBE": "300 to 400 °C"}, "caveat": "Within rev-vdW-DF2's window, a long dose of the precursor by itself favours solid C. It might go on decomposing on that solid, which the model can't show, so a real window may end far lower.", "solids_within_a_cycle": "At 375 °C rev-vdW-DF2 favours solid C after Ir(C2H4)2(acac), by 1.10 eV an atom. The model keeps such atoms on top, for another dose to remove, so a real film may be less pure, or that solid.", "self-limited growth, without the window's other conditions": {"rev-vdW-DF2": "325 to 400 °C", "r²SCAN+rVV10": "350 to 400 °C", "optB88-vdW": "300 to 400 °C", "RPBE": "300 to 400 °C"}}}